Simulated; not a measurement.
{"formula": "BaTi4O9", "space_group": "Pmmn", "property": "core-level shift in X-ray photoemission", "of": {"line": "Ti 2p", "reference": "titanium, in space group 194"}, "method": {"name": "r²SCAN without spin–orbit coupling, with a core electron taken out of one atom in a supercell of 112 atoms, and the valence electrons relaxed (ΔSCF). Our own script subtracts the reference crystal's result", "program": "VASP 6.6.1, with our DFT code and pydefect 0.10.1 for a charged supercell's images", "known_error": "In our tests on 16 lines of oxides with a gap, 11 shifts were 0.4 to 1.5 eV above the measured ones, by 1.1 on average, and the others, which were Ti's and those of the narrow-gap Bi₂O₂Se, were up to 0.8 below them."}, "notes": ["The hole leaves the supercell charged. The screening part includes a correction of +0.33 eV for its periodic images, with the electrons' permittivity of 5.0 to 5.3 that our DFT code gives in r²SCAN.", "Counted from the valence band's top, as the known error's measurements of such crystals are too, a shift tells as much of that top as of the atom's charge. Counted from the Fermi level, as most spectra are, the line would lie higher by up to that top's real distance from the conduction band. The top is r²SCAN's, whose error differs between kinds of state, so a small shift between two crystals with unlike tops may be the functional's.", "The sites of Ti are numbered as the structure lists them, and a value without a site is the mean over its atoms.", "A positive shift is a higher binding energy than the reference's. The initial-state part is from the level's depth in the ground state, and the screening part is positive where the hole is screened less well than in the reference. Satellites, vibrations and surfaces are left out.", "The level's depth is from the crystal's own cell, and the screening part from two runs of the supercell with the same settings, with the hole and without. There the hole's atom is a species of its own, and the others may have softer PAW files.", "The reference was calculated at its measured structure.", "The remaining notes are on the crystal's structure and ground state.", "In a wide-gap oxide of Ti, V, Nb, Ta, Mo or W, the gap in r²SCAN is typically 0 to 15% below the measured edge of absorption, by our tests."], "values": {"binding_energy_from_the_valence_band_top_eV": 455.04, "binding_energy_shift_eV": 1.24, "initial_state_part_eV": -0.63, "screening_part_eV": 1.87, "binding_energy_from_the_valence_band_top_by_site_eV": {"Ti1": 454.87, "Ti2": 455.22}, "binding_energy_shift_by_site_eV": {"Ti1": 1.06, "Ti2": 1.42}, "initial_state_part_by_site_eV": {"Ti1": -0.86, "Ti2": -0.4}, "screening_part_by_site_eV": {"Ti1": 1.92, "Ti2": 1.83}, "counted_from": "the valence band's top", "reference_counted_from": "the Fermi level"}, "structure": {"origin_choice": 2, "cell": {"a": 3.786, "b": 14.571, "c": 6.323}, "sites": [["Ba", "2a", 0.25, 0.25, 0.2118], ["Ti", "4e", 0.25, 0.538, 0.695], ["Ti", "4e", 0.25, 0.6284, 0.248], ["O", "2b", 0.25, 0.75, 0.1604], ["O", "4e", 0.25, 0.0104, 0.3485], ["O", "4e", 0.25, 0.0994, 0.7593], ["O", "4e", 0.25, 0.5956, 0.938], ["O", "4e", 0.25, 0.6511, 0.5431]], "relaxed_in": "r²SCAN", "starting_structure": "a calculated one from the Materials Project"}, "ground_state": {"method": "r²SCAN", "program": "our DFT code", "energy_above_hull_meV_per_atom": 9, "magnetic_order": "none"}, "run_times": {"this_property": ["Our DFT code, r²SCAN DFPT permittivity and Born charges with their ground state (28 atoms, 24 k-points, 24-point k-mesh for the density and further k-points of its own for the field's response): 24 s on 16 vCPUs (AMD EPYC).", "pydefect, image-charge correction: 2 s on 4 vCPUs (Intel Xeon).", "Its runs, timed or not, include those on its reference."]}}